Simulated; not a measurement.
{"formula": "Sc4Sb2AsTe", "space_group": "P2/m", "property": "orbital make-up of the electronic states", "method": {"name": "r²SCAN, with Löwdin's projections of the states", "program": "our DFT code", "known_error": "In our tests on 61 crystals, our DFT code and VASP agreed within 0.05 eV on a centre and 1 point on a share nine times in ten, but another choice of orbitals often changes a share by 10 to 60% of itself, and typically moves a centre by 0.1 eV, or by 0.3 for an early metal's d and 0.7 for a metal's p."}, "notes": ["Our DFT code projects the states on free atoms' orbitals, made orthogonal by Löwdin's method, and our own script averages over energy, so counts and shares are approximate.", "A shell's centre is the mean energy of the middle 80% of its filled states, over all its element's atoms, and its marks are the means around their 10% and 90% points. Its count includes its share of the bonds, so a formally empty shell has one too.", "Energies are from the Fermi level, and states are counted down to −17 eV. A shell may have gaps between its marks, so its centre is a mean and needn't be a level. Weight in a distant band can pull a mark far out, and the centre too.", "Densities of states are of both spins, and are converged to about 5%, except beside narrow peaks and in dips. Those at the Fermi level are averaged over about 0.1 eV, so beside a steep edge they take in its tail.", "The rest of the states lies in shells that aren't named, such as most elements' outer s, or in no orbital, as between the atoms. Most metals' empty p shells aren't projected on, so their neighbours' counts and shares take in part of that weight.", "The d shell of Sc is wide enough to take in part of the neighbours' states, so its weight in the filled states and at the Fermi level can be too high.", "These states are calculated without spin–orbit coupling, which would split Sb 5p and Te 5p."], "structure": {"cell": {"a": 7.082, "b": 4.08, "c": 7.081, "beta": 109.25}, "sites": [["Sc", "2m", 0.2328, 0, 0.7382], ["Sc", "2n", 0.2356, 0.5, 0.252], ["Sb", "1a", 0, 0, 0], ["Sb", "1e", 0.5, 0.5, 0], ["As", "1f", 0, 0.5, 0.5], ["Te", "1g", 0.5, 0, 0.5]], "relaxed_in": "r²SCAN", "starting_structure": "a calculated one from the Alexandria database"}, "values": {"filled_shells": {"Sc 3d": {"electrons_per_atom": 1.8, "centre_eV": -2.78, "lower_mark_eV": null, "upper_mark_eV": -0.7}, "Sb 5s": {"electrons_per_atom": 1.6, "centre_eV": -9.78, "lower_mark_eV": -10.4, "upper_mark_eV": -8.4}, "Sb 5p": {"electrons_per_atom": 4.0, "centre_eV": -2.88, "lower_mark_eV": -4.7, "upper_mark_eV": -1.6}, "As 4s": {"electrons_per_atom": 1.6, "centre_eV": -11.32, "lower_mark_eV": -11.6, "upper_mark_eV": -10.2}, "As 4p": {"electrons_per_atom": 4.2, "centre_eV": -3.17, "lower_mark_eV": -4.8, "upper_mark_eV": -2.1}, "Te 5s": {"electrons_per_atom": 1.7, "centre_eV": -12.76, "lower_mark_eV": -13.0, "upper_mark_eV": -11.6}, "Te 5p": {"electrons_per_atom": 4.6, "centre_eV": -4.36, "lower_mark_eV": -5.5, "upper_mark_eV": -2.6}}, "states_at_the_fermi_level_per_eV_per_atom": 0.29, "mean_states_per_eV_per_atom_in_ranges_from_the_fermi_level": {"−1.5 to 0 eV": 0.19, "−0.3 to 0 eV": 0.23, "0 to 0.3 eV": 0.42, "0 to 1.5 eV": 0.99}, "shares_at_the_fermi_level_percent": {"Sc 3d": 83, "Sb 5p": 6, "Te 5p": 2, "As 4p": 2, "the rest": 6}, "states_at_the_fermi_level_per_eV_per_atom_of_its_element": {"Sc 3d": 0.48, "Sb 5s": 0.002, "Sb 5p": 0.069, "As 4s": 0.002, "As 4p": 0.049, "Te 5s": 0.003, "Te 5p": 0.051}}, "ground_state": {"method": "r²SCAN", "program": "our DFT code", "energy_above_hull_meV_per_atom": 47, "magnetic_order": "none"}, "notes_on_the_results": {"notes": ["Part of Sc 3d lies far down, among the s bands, which pull its lower mark down to −7.0 eV, so that isn't given as a value.", "Within 1.5 eV of the Fermi level the density of states, per eV and atom and averaged over about 0.1 eV, is highest (2.35) at the upper end of that range. Within 1.5 eV of the Fermi level it is lowest (0.12) at −0.70 eV."]}, "run_times": {"this_property": ["Our DFT code, r²SCAN single point with density of states (8 atoms, 324 k-points, 1,600-point k-mesh for the density of states): 47 s on 16 vCPUs (AMD EPYC)."]}}